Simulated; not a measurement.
{"formula": "Sr2Ir4GaSn3", "space_group": "P-4m2", "property": "orbital make-up of the electronic states", "method": {"name": "r²SCAN, with Löwdin's projections of the states", "program": "our DFT code", "known_error": "In our tests on 61 crystals, our DFT code and VASP agreed within 0.05 eV on a centre and 1 point on a share nine times in ten, but another choice of orbitals often changes a share by 10 to 60% of itself, and typically moves a centre by 0.1 eV, or by 0.3 for an early metal's d and 0.7 for a metal's p."}, "notes": ["Our DFT code projects the states on free atoms' orbitals, made orthogonal by Löwdin's method, and our own script averages over energy, so counts and shares are approximate.", "A shell's centre is the mean energy of the middle 80% of its filled states, over all its element's atoms, and its marks are the means around their 10% and 90% points. Its count includes its share of the bonds, so a formally empty shell has one too.", "Energies are from the Fermi level, and states are counted down to −12 eV, or −17 for Ga 4s, Ga 4p, Sn 5s and Sn 5p. A shell may have gaps between its marks, so its centre is a mean and needn't be a level. Weight in a distant band can pull a mark far out, and the centre too.", "Densities of states are of both spins, and are converged to about 5%, except beside narrow peaks and in dips. Those at the Fermi level are averaged over about 0.1 eV, so beside a steep edge they take in its tail.", "The rest of the states lies in shells that aren't named, such as most elements' outer s, or in no orbital, as between the atoms. Most metals' empty p shells aren't projected on, so their neighbours' counts and shares take in part of that weight.", "The empty d shell of Sr is projected on for the shares, and not for the counts.", "The d shell of Sr is wide enough to take in part of the neighbours' states, so its weight at the Fermi level can be too high.", "These states are calculated without spin–orbit coupling, which would split Ir 5d and Sn 5p."], "values": {"filled_shells": {"Ir 5d": {"electrons_per_atom": 8.3, "centre_eV": -2.5, "lower_mark_eV": -4.4, "upper_mark_eV": -1.2}, "Ga 4s": {"electrons_per_atom": 1.3, "centre_eV": -6.56, "lower_mark_eV": -9.2, "upper_mark_eV": -2.3}, "Ga 4p": {"electrons_per_atom": 2.1, "centre_eV": -3.47, "lower_mark_eV": -7.8, "upper_mark_eV": -0.6}, "Sn 5s": {"electrons_per_atom": 1.4, "centre_eV": -8.11, "lower_mark_eV": -9.6, "upper_mark_eV": -3.2}, "Sn 5p": {"electrons_per_atom": 2.8, "centre_eV": -3.53, "lower_mark_eV": -5.7, "upper_mark_eV": -0.9}}, "states_at_the_fermi_level_per_eV_per_atom": 0.42, "mean_states_per_eV_per_atom_in_ranges_from_the_fermi_level": {"−1.5 to 0 eV": 0.54, "−0.3 to 0 eV": 0.42, "0 to 0.3 eV": 0.44, "0 to 1.5 eV": 0.49}, "shares_at_the_fermi_level_percent": {"Ir 5d": 39, "Sn 5p": 21, "Sr 4d": 15, "Ga 4p": 9, "Sn 5s": 5, "Ga 4s": 2, "the rest": 9}, "states_at_the_fermi_level_per_eV_per_atom_of_its_element": {"Sr 4d": 0.32, "Ir 5d": 0.41, "Ga 4s": 0.072, "Ga 4p": 0.38, "Sn 5s": 0.065, "Sn 5p": 0.3}}, "structure": {"cell": {"a": 4.44, "c": 10.897}, "sites": [["Sr", "2g", 0, 0.5, 0.2501], ["Ir", "1a", 0, 0, 0], ["Ir", "1b", 0.5, 0.5, 0], ["Ir", "2g", 0, 0.5, 0.6262], ["Ga", "1c", 0.5, 0.5, 0.5], ["Sn", "1d", 0, 0, 0.5], ["Sn", "2g", 0, 0.5, 0.8698]], "relaxed_in": "r²SCAN", "starting_structure": "a calculated one from the Alexandria database"}, "ground_state": {"method": "r²SCAN", "program": "our DFT code", "energy_above_hull_meV_per_atom": 23, "magnetic_order": "none"}, "notes_on_the_results": {"notes": ["Within 1.5 eV of the Fermi level the density of states, per eV and atom and averaged over about 0.1 eV, is highest (1.02) at −1.40 eV. Within 1.5 eV of the Fermi level it is lowest (0.40) at +0.60 eV."]}, "run_times": {"this_property": ["Our DFT code, r²SCAN single point with density of states, 2 runs (10 atoms, 256 k-points, 1,350-point k-mesh for the density of states): 34 s each on 16 vCPUs (AMD EPYC).", "Of these, the runs added for the analysis of the shells (methods run: r²SCAN) used 9.1 vCPU-minutes.", "Of these, the runs added for the analysis of the Fermi level (methods run: r²SCAN) used 9.1 vCPU-minutes.", "A calculation may also rest on runs that weren't added for it."]}}